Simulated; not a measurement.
{"series": "W(110) | 3 atomic planes of Ta-terminated rock-salt TaN(111) | another conductor", "what_changes": "that conductor, and with it the match of the lattices", "about": "These values are gathered from the members' own records, and the series may have further members that aren't given here. A pair of members is compared in the methods that have both. The methods disagree on it if two put it in opposite orders, each by more than any stated margin, and it's otherwise too close to tell if one is within that margin. Signs are counted likewise. A percentage is null where the mean size is within the margin. Agreement between methods doesn't show that they're right.", "quantities": [{"quantity": "the specific resistance at 300 K, in fΩ m²", "methods_and_checks": ["Landauer transmission at zero bias between perfect leads, by plane-wave DFT, with every method on one structure. The value is 1/G − (1/G₁ + 1/G₂)/2, where G₁ and G₂ are the ballistic conductances of the two leads alone. This method missed its lab check. On sharp joins of 27 pairs of elemental metals, the main method differed from the resistances measured in cold, mostly sputtered multilayers by a factor of 1.8 on average, with 16 too high, and several off by over threefold. A magnet counted by a quarter of the sum of its two spins' resistances. Without the 4 pairs that mix most in those samples the mean factor was 1.6. Where two pairs' measurements differ by over 75%, it ordered them rightly 83% of the time. Through a layer of h-BN it was many orders of magnitude under the one measurement, whose transferred sheet may not have been in clean contact. We found no usable measurement for a conducting liner, a residue or a compound's join."], "members": [{"member": "Cu(111)", "note": "10:9:12 cells of W:TaN:Cu, with their closest rows of metal atoms 0° and 29° apart and strains of up to 4.1%. Other forms, in r²SCAN: 2.78 (0.02 J/m² higher). These values are for the TaN's ideal Ta face. The lowest form that we found with N moved out from beneath such a face (1 N at the lower face, where each plane has 9 sites) is 0.09 J/m² higher in r²SCAN (1.3% of that interface's work).", "r²SCAN": 2.8, "PBEsol": 2.57, "LAK": 3.04, "PBEsol+SOC": 2.78}, {"member": "Mo(110)", "note": "6:5:6 cells of Mo:TaN:W, with their closest rows of metal atoms 19° apart and strains of up to 1.1%. Other forms, in r²SCAN: 2.34 (0.01 J/m² higher). These values are for the TaN's ideal Ta face. The lowest form that we found with N moved out from beneath such a face (1 N at the lower face, where each plane has 5 sites) is 0.16 J/m² lower in r²SCAN (3% of that interface's work). Its resistance in fΩ m² is 2.13 in r²SCAN, 1.98 in PBEsol and 2.36 in LAK.", "r²SCAN": 2.1, "PBEsol": 1.94, "LAK": 2.36, "PBEsol+SOC": 2.12}, {"member": "W(110)", "note": "6:5:6 cells of W:TaN:W, with their closest rows of metal atoms 19° apart and strains of up to 1.3%. Other forms, in r²SCAN: 2.27 (0.00 J/m² higher). These values are for the TaN's ideal Ta face. The lowest form that we found with N moved out from beneath such a face (1 N at the lower face, where each plane has 5 sites) is 0.09 J/m² lower in r²SCAN (1.6% of that interface's work). Its resistance in fΩ m² is 2.4 in r²SCAN, 2.15 in PBEsol and 2.68 in LAK.", "r²SCAN": 2.53, "PBEsol": 2.24, "LAK": 2.92, "PBEsol+SOC": 2.76}], "agreement": {"margin": 0.02, "all methods": {"on_each_member's_sign": {"agree": 3, "disagree": 0}, "on_each_pair's_order": {"agree": 2, "disagree": 0, "too_close_to_tell": 1}}, "PBEsol against r²SCAN": {"on_each_member's_sign": {"agree": 3, "disagree": 0}, "on_each_pair's_order": {"agree": 3, "disagree": 0}, "mean_difference": -0.227, "mean_absolute_difference_as_percent_of_the_mean_size": 9.2, "mean_absolute_difference_in_changes_between_members_as_percent_of_their_mean_size": 18.6}, "LAK against r²SCAN": {"on_each_member's_sign": {"agree": 3, "disagree": 0}, "on_each_pair's_order": {"agree": 3, "disagree": 0}, "mean_difference": 0.297, "mean_absolute_difference_as_percent_of_the_mean_size": 12.0, "mean_absolute_difference_in_changes_between_members_as_percent_of_their_mean_size": 21.4}, "PBEsol+SOC against r²SCAN": {"on_each_member's_sign": {"agree": 3, "disagree": 0}, "on_each_pair's_order": {"agree": 2, "disagree": 0, "too_close_to_tell": 1}, "mean_difference": 0.0767, "mean_absolute_difference_as_percent_of_the_mean_size": 3.6, "mean_absolute_difference_in_changes_between_members_as_percent_of_their_mean_size": 35.7}}}, {"quantity": "the work of adhesion (the least, where several interfaces were parted), in J/m²", "methods_and_checks": ["Plane-wave DFT, at 0 K, with the other methods as single points. Works of adhesion missed our lab check, on 12 similar pairs, nearly all with Cu. Clean cells at 0 K differed from the measurements, most of which were made hot, by 99% of their size on average (10 too high)."], "members": [{"member": "Cu(111)", "note": "10:9:12 cells of W:TaN:Cu, with their closest rows of metal atoms 0° and 29° apart and strains of up to 4.1%. These values are for the TaN's ideal Ta face. The lowest form that we found with N moved out from beneath such a face (1 N at the lower face, where each plane has 9 sites) is 0.09 J/m² higher in r²SCAN (1.3% of that interface's work).", "r²SCAN": 3.96, "PBEsol": 4.15, "RPBE": 3.19}, {"member": "Mo(110)", "note": "6:5:6 cells of Mo:TaN:W, with their closest rows of metal atoms 19° apart and strains of up to 1.1%. These values are for the TaN's ideal Ta face. The lowest form that we found with N moved out from beneath such a face (1 N at the lower face, where each plane has 5 sites) is 0.16 J/m² lower in r²SCAN (3% of that interface's work). Parting that form where it has such N takes 4.75 J/m² in r²SCAN, counted to bare TaN that keeps the moved N, and not to the ideal bare face, which mostly lies higher.", "r²SCAN": 5.19, "PBEsol": 5.35, "RPBE": 4.53}, {"member": "W(110)", "note": "6:5:6 cells of W:TaN:W, with their closest rows of metal atoms 19° apart and strains of up to 1.3%. These values are for the TaN's ideal Ta face. The lowest form that we found with N moved out from beneath such a face (1 N at the lower face, where each plane has 5 sites) is 0.09 J/m² lower in r²SCAN (1.6% of that interface's work). Parting that form where it has such N takes 5.02 J/m² in r²SCAN, counted to bare TaN that keeps the moved N, and not to the ideal bare face, which mostly lies higher.", "r²SCAN": 5.53, "PBEsol": 5.64, "RPBE": 4.85}], "agreement": {"margin": 0.05, "all methods": {"on_each_member's_sign": {"agree": 3, "disagree": 0}, "on_each_pair's_order": {"agree": 3, "disagree": 0}}, "PBEsol against r²SCAN": {"on_each_member's_sign": {"agree": 3, "disagree": 0}, "on_each_pair's_order": {"agree": 3, "disagree": 0}, "mean_difference": 0.153, "mean_absolute_difference_as_percent_of_the_mean_size": 3.1, "mean_absolute_difference_in_changes_between_members_as_percent_of_their_mean_size": 5.1}, "RPBE against r²SCAN": {"on_each_member's_sign": {"agree": 3, "disagree": 0}, "on_each_pair's_order": {"agree": 3, "disagree": 0}, "mean_difference": -0.703, "mean_absolute_difference_as_percent_of_the_mean_size": 14.4, "mean_absolute_difference_in_changes_between_members_as_percent_of_their_mean_size": 7.0}}}]}